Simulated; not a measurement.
{"formula": "AgIn3Te4", "space_group": "P-4m2", "property": "dielectric response", "method": {"name": "r²SCAN perturbation theory for the field, and r²SCAN+rVV10 finite displacements for the vibrations, at 0 K", "program": "dft", "known_error": "In our tests against measurements, in r²SCAN, electronic permittivities over 5, in transition metals' compounds, were typically 16% too high (12 crystals)."}, "notes": ["The indices and the reflectance, at normal incidence, hold well below the gap and above the vibrations, and the polarisability is by Clausius and Mossotti's relation. A single permittivity is a mean over directions, and the single index and the reflectance follow from the mean electronic permittivity. The principal indices are listed lowest first, and the birefringence is their spread.", "Tensors have x along a and y in the plane of a and b, and a Born tensor is that of the atom at its site's listed position, with a row for each direction of the field. An element's sites are numbered in the structure's order.", "The listed frequencies are harmonic, at Γ and transverse, with each degenerate set given once, and a negative one is imaginary. Stability away from Γ wasn't calculated.", "The remaining notes are on the crystal's structure and ground state.", "r²SCAN+rVV10 puts Cu's and Ag's filled d levels too high, so such a compound's gap is typically 0.6 to 1.1 eV too narrow, and can close.", "With spin–orbit coupling a gap in r²SCAN+rVV10 is usually too narrow, so it needn't be nearer the real one than the gap without."], "caution": "Some of these results are doubtful; see the notes after them.", "structure": {"cell": {"a": 4.473, "c": 14.906}, "sites": [["Ag", "1a", 0, 0, 0], ["In", "1d", 0, 0, 0.5], ["In", "2f", 0.5, 0.5, 0.2228], ["Te", "2g", 0, 0.5, 0.1083], ["Te", "2g", 0, 0.5, 0.6628]], "relaxed_in": "r²SCAN+rVV10", "starting_structure": "a calculated one from the Alexandria database"}, "values": {"static_permittivity": null, "electronic_permittivity": 9.87, "ionic_permittivity": null, "refractive_index": 3.14, "principal_refractive_indices": [2.956, 2.956, 3.481], "birefringence": 0.525, "reflectance_below_the_gap": 0.267, "electronic_polarisability_Å3_per_formula_unit": 53.2, "static_permittivity_tensor": null, "electronic_permittivity_tensor": [[8.74, 0, 0], [0, 8.74, 0], [0, 0, 12.1]], "born_charges_e": [{"site": "Ag", "mean": 1.17, "tensor": [[1.07, 0, 0], [0, 1.07, 0], [0, 0, 1.38]]}, {"site": "In1", "mean": 1.85, "tensor": [[0.73, 0, 0], [0, 0.73, 0], [0, 0, 4.08]]}, {"site": "In2", "mean": 2.73, "tensor": [[2.85, 0, 0], [0, 2.83, 0], [0, 0, 2.52]]}, {"site": "Te1", "mean": -1.99, "tensor": [[-2.83, 0, 0], [0, -1.11, 0], [0, 0, -2.02]]}, {"site": "Te2", "mean": -2.26, "tensor": [[-2.45, 0, 0], [0, -1.1, 0], [0, 0, -3.23]]}], "infrared_active_frequencies_cm-1": [-8, 27, 29, 74, 76, 95, 132, 133, 146, 156, 176], "permittivity_that_each_adds": null, "other_optical_frequencies_cm-1": [61, 127, 188], "highest_polar_longitudinal_frequency_cm-1": 186}, "ground_state": {"method": "r²SCAN+rVV10", "program": "dft", "energy_above_hull_meV_per_atom": 134, "magnetic_order": "none"}, "notes_on_the_results": {"notes": ["The least direct gap is only 0.49 eV in r²SCAN+rVV10, whose gaps are usually too narrow, so the electronic permittivity and the figures that grow with it may be too large. In our tests r²SCAN's ε∞ was 7% above measurement in GaAs, but 29% in Cu₂O, whose band edge has d states.", "The static permittivity is too unsure to count as a result. A polar vibration, at 8i cm⁻¹, is too near zero to tell whether the crystal would distort, since for such a vibration a real frequency under 20 cm⁻¹ can't be told from an imaginary one. From the electrons and the real vibrations alone, the static permittivity would be 11.5 in the plane of a and b and 18.8 along c, with a mean of 14.0.", "The lowest optical vibration's kinetic energy is 52% Te and 42% In, and the highest one's 64% In and 36% Te.", "By site, the lowest vibration's kinetic energy is 41% Te2, 24% In2, 18% In1 and 11% Te1.", "Spin–orbit coupling closes the gap in r²SCAN+rVV10, so these values, which leave it out, may be far off.", "With so narrow a gap the electronic permittivity can be far off."]}, "run_times": {"this_property": ["r²SCAN+rVV10 finite-difference Γ-point phonons with their ground state, 2 runs (8 atoms): 2.0 min (144 k-points) and 5.3 min (512 k-points) on 16 vCPUs (Intel Xeon).", "r²SCAN DFPT permittivity and Born charges with their ground state (8 atoms, 144 k-points, further k-points of its own for the field's response): 92 s on 16 vCPUs (Intel Xeon).", "Together these used 2.4 vCPU-hours."]}}